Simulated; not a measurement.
{"formula": "Pt2ZnGa", "space_group": "P4/mmm", "property": "orbital make-up of the electronic states", "method": {"name": "r²SCAN, with Löwdin's projections of the states", "program": "our DFT code", "known_error": "In our tests on 61 crystals, our DFT code and VASP agreed within 0.05 eV on a centre and 1 point on a share nine times in ten, but another choice of orbitals often changes a share by 10 to 60% of itself, and typically moves a centre by 0.1 eV, or by 0.3 for an early metal's d and 0.7 for a metal's p."}, "notes": ["Our DFT code projects the states on free atoms' orbitals, made orthogonal by Löwdin's method, and our own script averages over energy, so counts and shares are approximate.", "A shell's centre is the mean energy of the middle 80% of its filled states, over all its element's atoms, and its marks are the means around their 10% and 90% points. Its count includes its share of the bonds, so a formally empty shell has one too.", "In our tests against measurement (in arXiv:1505.05245 and arXiv:2007.11150), r²SCAN put the d states of Zn and Cd 1.6 to 3.2 eV too high.", "Energies are from the Fermi level, and states are counted down to −12 eV, or −17 for Zn 3d, Ga 4s and Ga 4p. A shell may have gaps between its marks, so its centre is a mean and needn't be a level. Weight in a distant band can pull a mark far out, and the centre too.", "Densities of states are of both spins, and are converged to about 5%, except beside narrow peaks and in dips. Those at the Fermi level are averaged over about 0.1 eV, so beside a steep edge they take in its tail.", "The rest of the states lies in shells that aren't named, such as most elements' outer s, or in no orbital, as between the atoms. Most metals' empty p shells aren't projected on, so their neighbours' counts and shares take in part of that weight.", "These states are calculated without spin–orbit coupling, which would split Pt 5d."], "values": {"filled_shells": {"Pt 5d": {"electrons_per_atom": 9.1, "centre_eV": -4.05, "lower_mark_eV": -6.6, "upper_mark_eV": -2.2}, "Zn 3d": {"electrons_per_atom": 10.0, "centre_eV": -7.97, "lower_mark_eV": -8.3, "upper_mark_eV": -6.8}, "Ga 4s": {"electrons_per_atom": 1.3, "centre_eV": -7.93, "lower_mark_eV": -10.7, "upper_mark_eV": -1.9}, "Ga 4p": {"electrons_per_atom": 2.5, "centre_eV": -5.17, "lower_mark_eV": -8.8, "upper_mark_eV": -1.1}}, "states_at_the_fermi_level_per_eV_per_atom": 0.21, "mean_states_per_eV_per_atom_in_ranges_from_the_fermi_level": {"−1.5 to 0 eV": 0.22, "−0.3 to 0 eV": 0.21, "0 to 0.3 eV": 0.23, "0 to 1.5 eV": 0.34}, "shares_at_the_fermi_level_percent": {"Pt 5d": 39, "Ga 4p": 32, "Ga 4s": 7, "Zn 3d": 1, "the rest": 22}, "states_at_the_fermi_level_per_eV_per_atom_of_its_element": {"Pt 5d": 0.16, "Zn 3d": 0.008, "Ga 4s": 0.055, "Ga 4p": 0.26}}, "structure": {"cell": {"a": 4, "c": 3.604}, "sites": [["Pt", "2e", 0, 0.5, 0.5], ["Zn", "1a", 0, 0, 0], ["Ga", "1c", 0.5, 0.5, 0]], "relaxed_in": "r²SCAN", "starting_structure": "a calculated one, made by putting other elements into a structure from the Materials Project or the Crystallography Open Database and relaxing it with the learned potential PET-OMat"}, "ground_state": {"method": "r²SCAN", "program": "our DFT code", "energy_above_hull_meV_per_atom": 58, "magnetic_order": "none"}, "notes_on_the_results": {"notes": ["Within 1.5 eV of the Fermi level the density of states, per eV and atom and averaged over about 0.1 eV, is highest (0.62) at +0.60 eV. It stays above half of that from +0.38 to +1.23 eV. Within 1.5 eV of the Fermi level it is lowest (0.19) at −0.75 eV."]}, "run_times": {"this_property": ["Our DFT code, r²SCAN single point with density of states (4 atoms, 810 k-points, 5,202-point k-mesh for the density of states): 24 s on 4 vCPUs (AMD EPYC)."]}}